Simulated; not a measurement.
{"formula": "SrRhPb", "space_group": "C2/m", "property": "electric field gradients and quadrupole couplings", "method": {"name": "r²SCAN", "program": "dft", "known_error": "In our tests on 74 crystals, 83 quadrupole couplings of various elements lay typically 10% from the measured ones, and within 25% four times in five, though small ones can be far off."}, "notes": ["The gradients are for atoms at rest. Vzz is the tensor's principal value of largest size. A coupling is the size of eQVzz/h, for the isotope's tabulated quadrupole moment Q (Stone, IAEA, INDC(NDS)-0833, 2021).", "Spin–orbit coupling is left out, which can move the gradients at and beside Pb. In our tests it moved some heavy elements' by next to nothing, and Bi's in Bi₂Se₃ by over half.", "We haven't compared a gradient at Pb with measurement, so the known error doesn't cover it."], "caution": "Some of these results are doubtful; see the notes after them.", "structure": {"cell": {"a": 12.533, "b": 4.593, "c": 5.715, "beta": 100.53}, "sites": [["Sr", "4i", 0.1245, 0, 0.3215], ["Rh", "4i", 0.2082, 0, 0.8786], ["Pb", "4i", 0.4057, 0, 0.1883]], "relaxed_in": "r²SCAN", "starting_structure": "a calculated one from the Alexandria database"}, "values": {"sites": {"Sr": {"Vzz_1e21_V_per_m2": -5.29, "asymmetry": 0.17, "Vzz_axis": "towards a neighbouring Rh", "isotope": "87Sr", "quadrupole_coupling_size_MHz": 39.0, "highest_NQR_line_MHz": 6.48}, "Rh": {"Vzz_1e21_V_per_m2": 6.08, "asymmetry": 0.11}, "Pb": {"Vzz_1e21_V_per_m2": 42.1, "asymmetry": 0.62}}}, "ground_state": {"method": "r²SCAN", "program": "dft", "energy_above_hull_meV_per_atom": 0, "magnetic_order": "none"}, "notes_on_the_results": {"notes": ["At Rh and Pb, a coarser mesh of k-points may change the gradient by up to a quarter, or by 0.04 × 10²¹ V/m² where it is small."]}, "run_times": {"this_property": ["r²SCAN single point with electric field gradients, 2 runs (6 atoms): 21 s (1,200 k-points) and 27 s (2,592 k-points) on 16 vCPUs (Intel Xeon)."]}}